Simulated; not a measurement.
{"formula": "HgZnTe2", "space_group": "Pmn2_1", "property": "effective masses", "method": {"name": "r²SCAN+rVV10 without spin–orbit coupling or phonons, as the bare bands' conductivity masses, averaged over each edge's carriers at 300 K", "program": "The DFT code and BoltzTraP2 26.3.1", "known_error": "In our tests against HSE06 with spin–orbit coupling, r²SCAN's mean masses were 8% off for the electrons of 12 semiconductors and 13% off for the holes of nine, which were mostly too light."}, "notes": ["A carrier's mass is the harmonic mean over directions.", "The distance to the next band is the least at one k-point, among the states within 0.1 eV of the edge.", "Spin–orbit coupling on its heavy atoms can change the masses markedly.", "The remaining notes are on the crystal's structure and ground state.", "The ground state's two gaps alone don't show whether spin–orbit coupling has inverted the bands.", "With spin–orbit coupling a gap in r²SCAN+rVV10 is usually too narrow, unless the bands are inverted, so it needn't be nearer the real one than the gap without."], "caution": "The crystal's structure or ground state is in some doubt; see the notes after the results.", "values": {"electron_mass_mₑ": 0.058, "electron_masses_by_direction_mₑ": {"along b": 0.055, "along a": 0.056, "along c": 0.063}, "electron_density_of_states_mass_mₑ": 0.052, "effective_density_of_conduction_states_at_300_K_per_cm3": 3e+17, "conduction_bottom_at": "Γ", "distance_to_the_next_conduction_band_eV": 1.41, "hole_mass_mₑ": 0.39, "hole_masses_by_direction_mₑ": {"along a": 0.17, "along c": 0.64, "along b": 5.1}, "hole_density_of_states_mass_mₑ": 0.84, "effective_density_of_valence_states_at_300_K_per_cm3": 1.9e+19, "valence_top_at": "Γ", "distance_to_the_next_valence_band_eV": 0.01}, "structure": {"cell": {"a": 4.439, "b": 8.916, "c": 6.302}, "sites": [["Hg", "2a", 0, 0.1388, 0], ["Zn", "2a", 0, 0.6185, -0.0003], ["Te", "2a", 0, 0.3907, 0.2679], ["Te", "2a", 0, 0.8652, 0.2264]], "relaxed_in": "r²SCAN+rVV10", "starting_structure": "a calculated one from the Alexandria database"}, "ground_state": {"method": "r²SCAN+rVV10", "program": "dft", "energy_above_hull_meV_per_atom": 8, "magnetic_order": "none"}, "notes_on_the_results": {"notes": ["The remaining notes are on the crystal's structure and ground state.", "Another structure of this formula, one built by analogy in space group I-42d, lies 6 meV per atom below the crystal.", "In r²SCAN+rVV10, a gap as narrow as this crystal's is often half the real one, or less."]}, "run_times": {"this_property": ["r²SCAN+rVV10 single point with band energies, 2 runs (8 atoms, 96 k-points): 13 s (bands at 1 k-point) and 23 s (bands at 48 k-points) on 4 vCPUs (AMD EPYC).", "r²SCAN+rVV10 single point with band energies, 5 runs (8 atoms, 96 k-points): from 13 s (bands at 147 k-points) to 17 s (bands at 320 k-points) on 16 vCPUs (AMD EPYC), summing to 78 s.", "BoltzTraP2, band interpolation and Boltzmann transport (8 atoms, 4 bands, 676 irreducible k-points): 16 s on 4 vCPUs (Intel Xeon).", "Together these used 24 vCPU-minutes."]}}